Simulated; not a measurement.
{"material": "P3₁12 V₆C₅(0001) on P4/mmm TiAl(101)", "family": "joints between two conductors", "design": {"substrate": "TiAl", "film": "V6C5", "fit": 1}, "method": "One abrupt interface between two stoichiometric slabs in vacuum, at 0 K, with the film strained to the substrate. Indices are on the axes of each space group's standard setting. Each crystal was relaxed beforehand in r²SCAN+rVV10 in VASP. The learned potential PET-MAD ranked its faces and endings, and with D3 chose the arrangement, and but for magnetic metals and some other magnets set the film's thinning and inner displacements and each slab's far face, which DFT holds as they are. r²SCAN+rVV10 in our DFT code (PAW, 480 eV, dipole correction) relaxed up to 6 Å on each side of the interface, and the same atoms of each slab alone, for up to three pairs of endings. The values are those of the pair with the highest work of separation less the cost of its two cuts, which is the potential's less what the bare slabs gain in DFT.", "check_against_measurements": {"summary": "The works were compared with published values for 30 pairs. The 6 pairs of solid elements, whose values rest on estimated surface energies, were 0.27 J/m² off (root mean square), but the 24 of a metal on a carbide, nitride or boride, mostly measured as liquid drops and then raised by 28% (the median by which the solid metals' calculated surface energies exceed their liquids' measured surface tensions), were 1.3 J/m² too high on average, and their differences hardly beat predicting none (1.15 against 1.26 J/m²). The work functions of 41 faces, nearly all of elements, were 0.31 eV off, and 0.11 eV too low on average. Works between other compounds, and the distance, are unchecked. About a fifth of the library was added after this comparison: most of its magnets, ordered alloys and semimetals, every crystal of over 24 atoms, and those with Pr, Nd or a noble gas.", "properties": {"work of separation": {"bar": "missed, with an error in a change of 1.18 J/m², against a bar of 0.45 and 1.44 for predicting no change", "least_change_taken_as_resolved": "1.45 J/m²"}, "contact potential": {"bar": "missed, with an error in a change of 0.41 eV, against a bar of 0.30 and 0.82 for predicting no change", "least_change_taken_as_resolved": "0.45 eV"}}}, "warnings": ["Only those faces of V₆C₅ that have small cells were tried, so it may have one of lower energy.", "Nothing tests whether the two crystals would react, or whether this interface could be grown. Other faces, endings or oxygen contents can give very different values."], "substrate": {"formula": "TiAl", "space_group": "P4/mmm", "lattice_lengths_A": [2.806, 2.806, 4.061], "face": "(101)", "cells_in_the_ending": 1, "outer_planes_before_relaxing": "TiAl, TiAl at 2.3 Å", "bare_work_function_eV": 4.4}, "film": {"formula": "V6C5", "space_group": "P3_112", "lattice_lengths_A": [5.075, 5.075, 14.283], "face": "(0001)", "cells_in_the_ending": 1, "outer_planes_before_relaxing": "C, V₃ at 1.2 Å, C₃ at 2.4 Å", "note": "The lattice lengths are the unstrained crystal's, and the bare levels the strained film's.", "bare_work_function_eV": 5.55}, "fit": "2 cells of V₆C₅(0001) on 3 of TiAl(101), with [11-20] along [10-1], in 41.6 Å² and 96 atoms; the film is strained by −2.7% and −4.2% in the plane and +2.2% along its normal", "values": {"work_of_separation_J_per_m2": 5.37, "shortest_distance_across_A": 2.0, "contact_potential_eV": 1.15}, "standard_errors": {}, "definitions": {"work_of_separation_J_per_m2": "The energy to part the interface into two relaxed slabs, with the film still strained.", "shortest_distance_across_A": "The shortest distance between an atom of the substrate and one of the film.", "contact_potential_eV": "The film's work function less the substrate's, on the bare faces that join."}, "search": ["the learned potential PET-MAD, with D3's dispersion, relaxed 32 placings, and has a work of separation of 5.80 J/m² for this one", "TiAl ends, before relaxing and in one cell of its face, in TiAl, TiAl at 2.3 Å", "V₆C₅ ends, before relaxing and in one cell of its face, in C, V₃ at 1.2 Å, C₃ at 2.4 Å", "TiAl's (101) is (111) on the fcc-like axes that are often used for it", "V₆C₅ is chiral, and the search may have laid it in either hand"], "other_endings": [], "bonding": "shortest distance across 2.00 Å (C–Al, the film's atom first); contacts within 1.17 times their covalent radii and 0.7 Å of both atoms' shortest: C–Al 7.2 per nm² at 2.00–2.05 Å, C–Ti 7.2 per nm² at 2.01–2.03 Å", "structure": {"cell_A": [[0.0, 4.936, 0.0], [-8.419, 0.0, 0.0], [0.0, 0.0, 38.4]], "symbols": "Ti Al Ti Al Ti Al Ti Al Ti Al Ti Al Ti Al Ti Al Ti Al Ti Al Ti Al Ti Al Ti Al Ti Al Ti Al C V V V C C C V V V C C V V V C C C V V V C C V V V C C C V V V C C V V V C C C V V V C C V V V C C C V V V C C V V V C C C V V V C", "substrate_atoms": 30, "positions_from_the_learned_potential_A": [[-5.61, 3.51, 6.9], [-4.21, 1.05, 6.78], [-5.61, 0.16, 9.18], [-4.21, 2.63, 9.16], [-5.61, 1.75, 11.47], [-4.21, 4.21, 11.47], [-5.61, 3.34, 13.75], [-4.21, 0.87, 13.73], [-5.61, 0.12, 15.97], [-4.19, 2.54, 16.14], [-2.81, 3.51, 6.9], [-1.4, 1.05, 6.78], [-2.81, 0.16, 9.18], [-1.4, 2.63, 9.16], [-2.81, 1.75, 11.47], [-1.4, 4.21, 11.47], [-2.82, 3.31, 13.77], [-1.4, 0.86, 13.73], [-2.8, 0.02, 15.99], [-1.4, 2.46, 16.14], [-0.0, 3.51, 6.9], [-7.02, 1.05, 6.78], [-0.0, 0.16, 9.18], [-7.01, 2.63, 9.16], [0.0, 1.75, 11.47], [-7.02, 4.21, 11.47], [-8.4, 3.31, 13.77], [-7.02, 0.87, 13.73], [-0.01, 0.02, 16.0], [-7.04, 2.54, 16.14], [-8.41, 1.65, 31.62], [-0.01, 0.1, 30.49], [-5.55, 4.89, 30.5], [-7.09, 2.43, 30.42], [-5.61, 3.31, 29.36], [-7.03, 0.83, 29.35], [-0.02, 3.29, 29.35], [-7.03, 4.2, 28.17], [-5.56, 1.61, 28.17], [-0.09, 1.61, 28.11], [-0.02, 0.01, 26.92], [-5.63, 0.01, 26.92], [-7.04, 0.73, 25.68], [-0.09, 3.36, 25.68], [-5.55, 3.36, 25.62], [-7.02, 4.12, 24.47], [-0.01, 1.66, 24.48], [-5.63, 1.67, 24.49], [-7.1, 2.44, 23.34], [-5.62, 0.13, 23.29], [-8.34, 4.91, 23.28], [-7.03, 0.85, 22.05], [-8.41, 3.31, 22.05], [-8.35, 1.73, 20.79], [-5.62, 1.58, 20.82], [-7.09, 4.19, 20.78], [-7.02, 2.5, 19.62], [-0.02, 0.03, 19.62], [-5.62, 0.04, 19.6], [-5.62, 3.26, 18.5], [-0.06, 3.36, 18.46], [-6.99, 0.9, 18.48], [-5.61, 1.64, 17.23], [-4.2, 4.12, 31.62], [-4.22, 2.57, 30.49], [-1.34, 2.42, 30.5], [-2.88, 4.9, 30.42], [-1.4, 0.84, 29.36], [-2.83, 3.3, 29.35], [-4.22, 0.82, 29.35], [-2.82, 1.73, 28.17], [-1.35, 4.08, 28.17], [-4.29, 4.07, 28.11], [-4.23, 2.47, 26.92], [-1.42, 2.48, 26.92], [-2.83, 3.2, 25.68], [-4.3, 0.89, 25.68], [-1.34, 0.89, 25.62], [-2.81, 1.66, 24.47], [-4.22, 4.13, 24.48], [-1.42, 4.14, 24.49], [-2.89, 4.91, 23.34], [-1.41, 2.6, 23.29], [-4.13, 2.44, 23.28], [-2.82, 3.32, 22.05], [-4.2, 0.84, 22.05], [-4.15, 4.19, 20.78], [-1.41, 4.05, 20.84], [-2.89, 1.73, 20.79], [-2.8, 0.03, 19.62], [-4.22, 2.5, 19.62], [-1.41, 2.51, 19.62], [-1.41, 0.82, 18.54], [-4.25, 0.9, 18.48], [-2.76, 3.36, 18.46], [-1.41, 4.19, 17.23]], "relaxed_positions_A": [[-5.61, 3.51, 6.9], [-4.21, 1.05, 6.78], [-5.61, 0.16, 9.18], [-4.21, 2.63, 9.16], [-5.61, 1.75, 11.47], [-4.21, 4.21, 11.47], [-5.61, 3.33, 13.76], [-4.21, 0.85, 13.74], [-5.61, 0.11, 16.04], [-4.17, 2.54, 16.16], [-2.81, 3.51, 6.9], [-1.4, 1.05, 6.78], [-2.81, 0.16, 9.18], [-1.4, 2.63, 9.16], [-2.81, 1.75, 11.47], [-1.4, 4.21, 11.47], [-2.83, 3.28, 13.8], [-1.4, 0.83, 13.76], [-2.82, -0.0, 16.03], [-1.4, 2.47, 16.16], [-0.0, 3.51, 6.9], [-7.02, 1.05, 6.78], [-0.0, 0.16, 9.18], [-7.01, 2.63, 9.16], [0.0, 1.75, 11.47], [-7.02, 4.21, 11.47], [-8.4, 3.28, 13.8], [-7.02, 0.85, 13.74], [0.01, -0.0, 16.03], [-7.06, 2.54, 16.15], [-8.41, 1.68, 31.69], [-0.01, 0.12, 30.56], [-5.55, 4.92, 30.56], [-7.09, 2.45, 30.49], [-5.61, 3.33, 29.42], [-7.03, 0.85, 29.42], [-0.02, 3.31, 29.42], [-7.03, 4.23, 28.24], [-5.56, 1.63, 28.23], [-0.09, 1.63, 28.18], [-0.02, 0.03, 26.98], [-5.63, 0.03, 26.98], [-7.04, 0.76, 25.74], [-0.09, 3.38, 25.74], [-5.55, 3.38, 25.69], [-7.02, 4.15, 24.54], [-0.01, 1.69, 24.55], [-5.63, 1.69, 24.55], [-7.1, 2.46, 23.41], [-5.62, 0.15, 23.35], [-8.34, 4.94, 23.35], [-7.02, 0.88, 22.12], [-8.41, 3.34, 22.12], [-8.34, 1.76, 20.87], [-5.62, 1.61, 20.89], [-7.09, 4.22, 20.85], [-7.01, 2.54, 19.69], [-0.01, 0.06, 19.69], [-5.62, 0.07, 19.67], [-5.61, 3.3, 18.57], [-0.06, 3.39, 18.53], [-6.98, 0.94, 18.52], [-5.61, 1.71, 17.26], [-4.2, 4.15, 31.69], [-4.22, 2.59, 30.56], [-1.34, 2.45, 30.56], [-2.88, 4.92, 30.49], [-1.4, 0.86, 29.42], [-2.83, 3.32, 29.42], [-4.22, 0.85, 29.42], [-2.82, 1.76, 28.24], [-1.35, 4.1, 28.23], [-4.29, 4.1, 28.18], [-4.23, 2.5, 26.98], [-1.42, 2.5, 26.98], [-2.83, 3.23, 25.74], [-4.3, 0.91, 25.74], [-1.34, 0.91, 25.69], [-2.81, 1.68, 24.54], [-4.22, 4.16, 24.55], [-1.42, 4.16, 24.55], [-2.89, 4.93, 23.41], [-1.41, 2.62, 23.35], [-4.13, 2.47, 23.35], [-2.82, 3.35, 22.12], [-4.2, 0.87, 22.12], [-4.14, 4.22, 20.86], [-1.41, 4.08, 20.9], [-2.89, 1.76, 20.86], [-2.8, 0.06, 19.69], [-4.22, 2.54, 19.69], [-1.41, 2.54, 19.69], [-1.4, 0.84, 18.59], [-4.25, 0.94, 18.52], [-2.75, 3.39, 18.54], [-1.4, 4.18, 17.28]], "largest_force_eV_per_A": 0.026}, "run_times": ["structure search with the learned potential PET-MAD and D3 (96 atoms): 163 s on 16 vCPUs (AMD EPYC).", "r²SCAN+rVV10 relaxation of a slab in our DFT code, 3 runs (30 to 96 atoms): 30 to 237 s each on 16 vCPUs (AMD EPYC, Intel Xeon).", "r²SCAN+rVV10 single point of a slab in our DFT code, 3 runs (30 to 96 atoms): 22 to 133 s each on 16 vCPUs (AMD EPYC, Intel Xeon)."]}